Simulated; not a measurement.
{"formula": "MnGe2Te2F2", "space_group": "P-4m2", "property": "vacancy", "of": {"defect": "F vacancy", "charge": 0}, "method": {"name": "r²SCAN supercell, relaxed in a fixed cell", "program": "dft", "known_error": "In 25 pure metals the vacancy's energy was 0.3 eV from the measured one on average and up to 1.1 eV off, and five vacancies other than O's in compounds with a gap were 0.2 to 1.1 eV too low; no alloy or metallic compound was checked, and of magnetic compounds only two oxides, whose O vacancies were 0.3 and 0.9 eV too high."}, "notes": ["Only the neutral defect was calculated, though in a crystal with a gap a charged one may cost less.", "An element's sites are numbered in the order in which the structure lists them.", "The values leave out spin–orbit coupling.", "The remaining notes are on the crystal's structure and ground state.", "r²SCAN can choose the wrong magnetic order, or give one to a crystal that really has none."], "caution": "The crystal's structure or ground state is in some doubt; see the notes after the results.", "structure": {"cell": {"a": 3.936, "c": 9.434}, "sites": [["Mn", "1a", 0, 0, 0], ["Ge", "2g", 0, 0.5, 0.3561], ["Te", "2g", 0, 0.5, 0.8032], ["F", "1c", 0.5, 0.5, 0.5], ["F", "1d", 0, 0, 0.5]], "relaxed_in": "r²SCAN", "starting_structure": "a calculated one from the Open Quantum Materials Database"}, "values": {"formation_energy_with_its_atom_put_in_its_element_eV": null, "element_as": null, "change_of_net_moment_muB": null}, "ground_state": {"method": "r²SCAN", "program": "dft", "energy_above_hull_meV_per_atom": 435, "magnetic_order": "antiferromagnetic"}, "notes_on_the_results": {"notes": ["Its energy isn't settled. Of the 45 atoms over 5.2 Å away, it moves 4 by more than the 0.5 Å that is allowed. The largest such move is Ge's 0.57 Å, so the supercell may be too small for it, or the crystal unstable. The crystal itself has a lower form, into which the defect lets it relax. With the atom put back, the supercell of 70 atoms relaxes to 73 meV per atom under the crystal, or 5.14 eV in all. There Ge has moved furthest, by 0.61 Å, and to within 0.1 Å the space group is I-4. In a supercell of 70 atoms that repeats every 12.4 Å, the calculation gave 3.33 eV for the vacancy on F1, against F₂ molecules. That is after 0.68 eV was taken off, by an estimate, for electrons or holes that crowd the bands. The vacancy is set against the supercell relaxed without it, which lies 5.14 eV under the undistorted crystal. The cell's net moment changed by 0.18 μB. A lone vacancy's energy in this crystal may be very different, so nothing here counts as a value. A learned potential (PET-OMat) finds the crystal itself ready to distort, as DFT does, so DFT started from the undistorted crystal. Other minima weren't looked for, and one may be lower.", "The remaining notes are on the crystal's structure and ground state.", "Without a U, the gap in r²SCAN of a compound with moments on an open d shell can be several times too narrow."]}, "run_times": {"this_property": ["The learned potential PET-OMat, relaxations of a supercell with a vacancy (69 atoms, 2 defect positions): 2.9 min on 16 vCPUs (AMD EPYC).", "r²SCAN relaxation in a fixed cell, 3 runs (2×2×2 k-mesh, spin-polarised): from 1.8 min (70 atoms, 11 steps) to 5.7 min (69 atoms, 23 steps) on 16 vCPUs (AMD EPYC), summing to 9.4 min.", "r²SCAN single point, 5 runs (spin-polarised): from 40 s (69 atoms, 2×2×2 k-mesh) to 2.5 min (69 atoms, 3×3×3 k-mesh) on 16 vCPUs (AMD EPYC), summing to 6.5 min.", "r²SCAN single point, 2 runs (14 atoms, spin-polarised): 15 s (40 k-points) and 30 s (135 k-points) on 4 vCPUs (AMD EPYC).", "Together these used 5.1 vCPU-hours.", "Its runs, timed or not, include those on the perfect crystal, but not any shared ones behind its element's energy."]}}